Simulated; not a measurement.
{"formula": "CaAl2SiO6", "space_group": "P2/c", "property": "orbital make-up of the electronic states", "method": {"name": "r²SCAN, with Löwdin's projections of the states", "program": "our DFT code", "known_error": "In our tests on 61 crystals, our DFT code and VASP agreed within 0.05 eV on a centre and 1 point on a share nine times in ten, but another choice of orbitals often changes a share by 10 to 60% of itself, and typically moves a centre by 0.1 eV, or by 0.3 for an early metal's d and 0.7 for a metal's p."}, "notes": ["Our DFT code projects the states on free atoms' orbitals, made orthogonal by Löwdin's method, and our own script averages over energy, so counts and shares are approximate.", "A shell's centre is the mean energy of the middle 80% of its filled states, over all its element's atoms, and its marks are the means around their 10% and 90% points. Its count includes its share of the bonds, so a formally empty shell has one too.", "What a shell has below the lowest energy that is counted, as in the 2s bands of N, O and F, is left out, so its count can be short.", "Energies are from the valence-band top, and states are counted down to −12 eV. A shell may have gaps between its marks, so its centre is a mean and needn't be a level. Weight in a distant band can pull a mark far out, and the centre too.", "The shares of the highest filled and the lowest empty state are means over any states that are degenerate with them. Those within 0.3 eV can differ, since a flatter band nearby can outweigh that state.", "The empty d shell of Ca is projected on for the shares, and not for the counts.", "The d shell of Ca is wide enough to take in part of the neighbours' states, so its weight in the filled states can be too high.", "The remaining notes are on the crystal's structure and ground state.", "The gap in r²SCAN is typically 20 to 30% too narrow, by our tests."], "caution": "Some of these results are doubtful; see the notes after them.", "values": {"filled_shells": {"Al 3p": {"electrons_per_atom": 0.7, "centre_eV": -3.81, "lower_mark_eV": -5.7, "upper_mark_eV": -1.6}, "Si 3p": {"electrons_per_atom": 0.9, "centre_eV": -4.64, "lower_mark_eV": -5.9, "upper_mark_eV": -2.5}, "O 2p": {"electrons_per_atom": 5.2, "centre_eV": -2.67, "lower_mark_eV": -5.6, "upper_mark_eV": -0.7}}, "shares_within_0.3_eV_of_the_valence_band_top_percent": {"O 2p": 95, "Al 3p": 2, "Ca 3d": 1, "the rest": 2}, "shares_within_0.3_eV_of_the_conduction_band_bottom_percent": {"Ca 3d": 11, "O 2p": 4, "Al 3p": 3, "Si 3p": 1, "the rest": 81}, "shares_of_the_highest_filled_state_percent": {"O 2p": 96, "Al 3p": 1, "Ca 3d": 1, "the rest": 2}, "shares_of_the_lowest_empty_state_percent": {"Ca 3d": 9, "O 2p": 2, "Al 3p": 2, "Si 3p": 1, "the rest": 86}}, "structure": {"cell": {"a": 5.275, "b": 8.659, "c": 9.599, "beta": 105.65}, "sites": [["Ca", "2e", 0, 0.0575, 0.25], ["Ca", "2f", 0.5, 0.4356, 0.25], ["Al", "2e", 0, 0.6611, 0.25], ["Al", "2f", 0.5, 0.8443, 0.25], ["Al", "4g", 0.3231, 0.1529, 0.0341], ["Si", "4g", 0.1745, 0.3475, 0.4576], ["O", "4g", 0.1185, 0.2759, 0.1046], ["O", "4g", 0.1949, 0.4872, 0.8825], ["O", "4g", 0.2323, 0.1776, 0.8464], ["O", "4g", 0.2638, 0.342, 0.6356], ["O", "4g", 0.303, 0.0212, 0.6164], ["O", "4g", 0.3665, 0.2356, 0.3938]], "relaxed_in": "r²SCAN", "starting_structure": "a calculated one from the Open Quantum Materials Database"}, "ground_state": {"method": "r²SCAN", "program": "our DFT code", "energy_above_hull_meV_per_atom": 21, "magnetic_order": "none"}, "notes_on_the_results": {"notes": ["The rest of the states lies in shells that aren't named, such as most elements' outer s, or in no orbital, as between the atoms. At the conduction-band bottom it is so large that the named shells are a poor description. Most metals' empty p shells aren't projected on, so their neighbours' counts and shares take in part of that weight."]}, "run_times": {"this_property": ["Our DFT code, r²SCAN single point with density of states, 2 runs (40 atoms, 45 k-points, 462-point k-mesh for the density of states): 1.8 to 2.6 min each on 16 vCPUs (Intel Xeon).", "Of these, the runs added for the analysis of the shells (methods run: r²SCAN) used 42 vCPU-minutes.", "Of these, the runs added for the analysis of the band edges (methods run: r²SCAN) used 28 vCPU-minutes.", "A calculation may also rest on runs that weren't added for it."]}}